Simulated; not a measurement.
{"formula": "CaBiO3", "space_group": "P2_1/c", "property": "refractive index and optical absorption", "method": {"name": "r²SCAN by independent particles, moved to HSE06's gap, without excitons, local fields, phonons or spin–orbit coupling", "program": "dft", "known_error": "In our tests on 54 crystals with direct gaps over 1.2 eV, it missed the refractive index measured below the gap by 3% on average, while Abbe numbers were about a quarter too high, and absorption near the edge was often only half the measured."}, "notes": ["The onsets share the error of HSE06's gap. In our tests on 150 semiconductors to which it gave 1 to 4 eV, HSE06 missed the measured gap by 0.3 eV on average, and was up to about 1 eV too narrow in ionic ones.", "Coordinates of k are in the reciprocal axes of the conventional cell.", "The remaining notes are on the crystal's structure and ground state.", "With spin–orbit coupling a gap in r²SCAN is usually too narrow, so it needn't be nearer the real one than the gap without."], "caution": "Some of these results are doubtful; see the notes after them.", "values": {"refractive_index_at_long_wavelengths": 2.4, "electronic_permittivity": 5.74, "refractive_index_at_589_nm": 3.03, "refractive_index_at_589_nm_by_polarisation": {"perpendicular to the ab plane": 2.89, "along a": 3.06, "along b": 3.15}, "birefringence_at_long_wavelengths": 0.104, "birefringence_at_589_nm": 0.26, "abbe_number": null, "onset_of_direct_absorption_at_1_per_μm_eV": 2.26, "onset_above_band_gap_eV": 0.67, "onset_of_direct_absorption_at_10_per_μm_eV": 2.3, "direct_absorption_at_589_nm_per_μm": 0, "efficiency_of_an_ideal_solar_cell_0.5_μm_thick_by_direct_absorption_percent": 11.1}, "structure": {"cell": {"a": 5.744, "b": 6.014, "c": 10.081, "beta": 124.41}, "sites": [["Ca", "4e", 0.228, 0.0566, 0.7445], ["Bi", "2a", 0, 0, 0], ["Bi", "2d", 0.5, 0, 0.5], ["O", "4e", 0.1395, 0.1807, 0.4393], ["O", "4e", 0.2458, 0.7087, 0.4213], ["O", "4e", 0.3971, 0.0692, 0.265]], "relaxed_in": "r²SCAN", "starting_structure": "a calculated one from the Open Quantum Materials Database"}, "ground_state": {"method": "r²SCAN", "program": "dft", "energy_above_hull_meV_per_atom": 20, "magnetic_order": "none"}, "notes_on_the_results": {"notes": ["Every transition is moved up by 0.64 eV, which makes the least direct gap 2.26 eV, as in HSE06. The band gap in HSE06 is 1.58 eV, and without phonons nothing is absorbed between the two.", "The transition across r²SCAN's least direct gap, at the zone-boundary point k = (0.5, 0, 0), is allowed: its Kane energy 2|p|²/m is 1.07 eV, as a mean over polarisations.", "The polarisations' onsets lie close together: their spread, from where one reaches 1 per μm to where all do, is 0.03 eV.", "Up to 9 eV, the mean ε₂, smoothed, has peaks of 11 at 2.5 eV, 3.6 at 4.4 eV, 3.6 at 5.9 eV and 6.9 at 7.0 eV.", "The mean index doesn't rise from 656 nm to 486, where it is 2.76 and 2.00, so it has no Abbe number.", "Sunlight (AM1.5G) offers 26.1 mA/cm² above the band gap of 1.58 eV, of which a film 500 nm thick on a mirror, with no reflection at its front, absorbs 9.6 by direct transitions. With only the radiative loss of a perfect absorber with that gap, a film's efficiency would be 11.1%. With so indirect a gap a real film also absorbs with a phonon's help, as silicon does, and could be far more efficient.", "Spin–orbit coupling, which is left out, narrows the least direct gap by 0.13 eV, and may move the onsets by as much.", "The remaining notes are on the crystal's structure and ground state.", "The crystal's relaxation began in space group P2_1 with 20 atoms in the primitive cell, and ended within 0.03 Å of the higher symmetry of space group P2_1/c.", "The crystal lies 20 meV per atom above another structure of this formula, one from OQMD in space group R3.", "At its size, the gap in r²SCAN is typically 20 to 40% too narrow, by our tests, and can be under half the real one."]}, "run_times": {"this_property": ["HSE06 single point with band energies (20 atoms, 60 k-points, bands at 9 k-points): 1.7 min on 16 vCPUs (AMD EPYC).", "r²SCAN single point with independent-particle optics, 2 runs (20 atoms, 60 k-points): 91 s (1 k-point for the optics, 49 empty bands) and 52 min (82 empty bands) on 4 vCPUs (AMD EPYC).", "Together these used 4.0 vCPU-hours."]}}